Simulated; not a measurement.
{"formula": "SrCeI4", "space_group": "C2/c", "property": "phonon spectrum", "method": {"name": "harmonic phonons by finite displacements in r²SCAN+U", "program": "The DFT code for the forces and phonopy 4.13 for the interpolation, with our own scripts for the force constants and sums", "known_error": "In our tests on crystals that r²SCAN makes magnetic metals, the highest optical frequency at Γ, without any longitudinal shift, was typically 4% from the measured one and at worst 19% (12 crystals), but it gave a stable ferromagnet (hcp Co) a large imaginary mode in two programs."}, "notes": ["The force constants are from frozen waves at 8 distinct wavevectors, on a superlattice that is at least 15 Å across. The softest waves were calculated again with more k-points.", "Its magnetic state has less symmetry than its space group, as has any distortion that comes with it, which can split modes, and where it makes two kinds of one named point, the softer is listed.", "The electrons are smeared by 0.15 eV, which weakens any anomaly that comes from the Fermi surface.", "The sums over the modes are given whether or not the crystal survives to each temperature, and leave out anharmonicity, thermal expansion, the electrons' part and the spins' part.", "The k-points can move a metal's low modes far: in our tests a denser mesh raised one by half in one metal, and made a large imaginary one real in another.", "The spectrum is that of this magnetic state, and weak moments that the real metal lacks could hide an instability.", "An instability that the Fermi surface causes between the calculated wavevectors could be missed, as could a weak one to a uniform strain.", "The Debye temperature is that of a Debye spectrum with the same mean frequency, and can lie far from the usual one, which rests on the sound waves.", "The dispersion's lines are in the reciprocal axes of the conventional cell, and run from Γ up to the wave that doubles the primitive cell. A point with * is interpolated, which is least sure for the lowest branches, and can make a real mode imaginary. The moments make some equivalent directions unlike. Each line is only one of those, and its indices don't say which.", "Wavevectors q are in the reciprocal axes of the conventional cell. After ≡ comes the shortest equivalent one.", "The values leave out spin–orbit coupling.", "The remaining notes are on the crystal's structure and ground state.", "r²SCAN+U can choose the wrong magnetic order, or give one to a crystal that really has none."], "caution": "Some of these results are doubtful; see the notes after them.", "values": {"has_imaginary_modes": false, "highest_frequency_cm-1": 136, "optical_frequencies_at_gamma_cm-1": [41, 50, 51, 55, 61, 61, 62, 64, 65, 67, 68, 71, 72, 78, 80, 81, 81, 84, 85, 88, 90, 94, 95, 96, 98, 100, 105, 106, 107, 109, 116, 118, 133], "frequencies_at_zone_boundary_cm-1": {"q = (1, 0, 0) ≡ (0, 1, 0)": [19, 24, 33, 45, 48, 49, 52, 54, 55, 59, 62, 64, 65, 66, 67, 69, 73, 74, 83, 84, 84, 87, 90, 93, 96, 96, 98, 98, 98, 103, 103, 114, 118, 123, 125, 136], "q = (1/2, 1/2, 0)": [28, 35, 37, 40, 47, 51, 51, 53, 54, 58, 62, 66, 67, 69, 71, 72, 73, 73, 77, 82, 87, 88, 88, 89, 91, 94, 95, 97, 98, 103, 112, 113, 116, 117, 133, 134], "q = (1/2, 1/2, 1/2)": [29, 38, 42, 45, 47, 50, 53, 56, 56, 59, 60, 63, 64, 66, 72, 74, 74, 76, 78, 79, 82, 82, 85, 88, 89, 92, 98, 100, 100, 106, 110, 113, 115, 118, 120, 121], "q = (1, 0, 1/2)": [31, 31, 40, 40, 45, 45, 52, 52, 58, 58, 60, 60, 66, 66, 71, 72, 76, 77, 80, 80, 86, 86, 90, 90, 94, 96, 98, 99, 100, 102, 108, 110, 114, 116, 121, 121], "q = (0, 0, 1/2)": [35, 35, 39, 39, 50, 50, 53, 53, 56, 57, 58, 59, 59, 59, 73, 74, 76, 77, 80, 81, 86, 87, 89, 89, 95, 95, 99, 99, 102, 105, 105, 109, 115, 115, 121, 123]}, "dispersion_cm-1": {"(ζ, 0, 0)": {"ζ = 0": [0, 0, 0, 41, 50, 51, 55, 61, 61, 62, 64, 65, 67, 68, 71, 72, 78, 80, 81, 81, 84, 85, 88, 90, 94, 95, 96, 98, 100, 105, 106, 107, 109, 116, 118, 133], "ζ = 1/2*": [23, 32, 41, 42, 46, 47, 50, 53, 57, 58, 62, 64, 67, 68, 70, 73, 74, 77, 79, 82, 82, 86, 87, 90, 93, 93, 95, 96, 97, 102, 112, 113, 116, 120, 133, 134], "ζ = 1": [19, 24, 33, 45, 48, 49, 52, 54, 55, 59, 62, 64, 65, 66, 67, 69, 73, 74, 83, 84, 84, 87, 90, 93, 96, 96, 98, 98, 98, 103, 103, 114, 118, 123, 125, 136]}, "(0, ζ, 0)": {"ζ = 0": [0, 0, 0, 41, 50, 51, 55, 61, 61, 62, 64, 65, 67, 68, 71, 72, 78, 80, 81, 81, 84, 85, 88, 90, 94, 95, 96, 98, 100, 105, 106, 107, 109, 116, 118, 133], "ζ = 1/2*": [13, 16, 31, 38, 46, 50, 55, 59, 59, 62, 63, 65, 65, 67, 67, 72, 74, 76, 81, 82, 86, 88, 89, 89, 93, 96, 97, 98, 102, 102, 105, 111, 117, 118, 121, 135], "ζ = 1": [19, 24, 33, 45, 48, 49, 52, 54, 55, 59, 62, 64, 65, 66, 67, 69, 73, 74, 83, 84, 84, 87, 90, 93, 96, 96, 98, 98, 98, 103, 103, 114, 118, 123, 125, 136]}, "(0, 0, ζ)": {"ζ = 0": [0, 0, 0, 41, 50, 51, 55, 61, 61, 62, 64, 65, 67, 68, 71, 72, 78, 80, 81, 81, 84, 85, 88, 90, 94, 95, 96, 98, 100, 105, 106, 107, 109, 116, 118, 133], "ζ = 1/4*": [19, 20, 34, 43, 47, 52, 53, 56, 58, 59, 61, 62, 64, 67, 70, 73, 76, 80, 82, 82, 85, 87, 87, 92, 93, 94, 95, 96, 98, 104, 108, 113, 113, 115, 122, 124], "ζ = 1/2": [35, 35, 39, 39, 50, 50, 53, 53, 56, 57, 58, 59, 59, 59, 73, 74, 76, 77, 80, 81, 86, 87, 89, 89, 95, 95, 99, 99, 102, 105, 105, 109, 115, 115, 121, 123]}}, "density_of_states": {"bin_width_cm-1": 10, "percent_of_modes": [0, 1, 2, 5, 8, 11, 13, 11, 14, 13, 7, 9, 4, 1]}, "mean_frequency_cm-1": 78, "mean_frequency_by_element_cm-1": {"Sr": 83, "Ce": 93, "I": 73}, "debye_temperature_of_the_mean_frequency_K": 149, "widest_gap_cm-1": 0, "zero_point_energy_meV_per_atom": 14.5, "vibrational_free_energy_meV_per_atom": {"50 K": 12, "100 K": 3, "200 K": -33, "298 K": -80, "600 K": -271, "1000 K": -584}, "vibrational_entropy_J_per_K_mol_atoms": {"50 K": 11.5, "100 K": 25.3, "200 K": 41.5, "298 K": 51.3, "600 K": 68.6, "1000 K": 81.3}, "isochoric_heat_capacity_J_per_K_mol_atoms": {"50 K": 16.6, "100 K": 22.3, "200 K": 24.2, "298 K": 24.6, "600 K": 24.9, "1000 K": 24.9}, "isochoric_specific_heat_at_298_K_J_per_g_K": 0.201, "mean_on_site_force_constant_N_per_m": {"Sr": 39, "Ce": 79, "I": 44}, "rms_displacement_along_one_axis_at_298_K_Å": {"Sr": 0.142, "Ce": 0.115, "I": 0.137}, "rms_displacement_along_one_axis_at_0_K_Å": {"Sr": 0.052, "Ce": 0.04, "I": 0.046}, "rms_displacement_by_axis_at_298_K_Å": {"Sr": {"a": 0.149, "b": 0.149, "c": 0.145}, "Ce": {"a": 0.111, "b": 0.124, "c": 0.109}, "I": {"a": 0.135, "b": 0.137, "c": 0.138}}}, "structure": {"cell": {"a": 10.352, "b": 15.007, "c": 7.533, "beta": 124.67}, "sites": [["Sr", "4e", 0, 0.1356, 0.25], ["Ce", "4e", 0, 0.5012, 0.25], ["I", "8f", 0.1233, 0.3223, 0.5884], ["I", "8f", 0.1943, 0.0614, 0.7611]], "relaxed_in": "r²SCAN+U (U = 1 eV on Ce)", "starting_structure": "a measured one from the Crystallography Open Database"}, "ground_state": {"method": "r²SCAN+U", "program": "dft", "energy_above_hull_meV_per_atom": 0, "magnetic_order": "antiferromagnetic", "kind_of_order_is_decided_in_this_method": false}, "notes_on_the_results": {"notes": ["The zone's boundary is listed only where a wave doubles the cell. The softest mode there has 69% of its kinetic energy on I and 23% on Ce, and moves the atoms mostly along a.", "The spectrum has no gap wider than 6 cm⁻¹.", "It's calculated as a metal, without LO–TO splitting, so if the real crystal has a gap, the top of each band of modes may be too low.", "The forces are those of its calculated antiferromagnetic order at 0 K.", "Its d or f orbitals are ordered, and how its modes split depends on which of their states the search found.", "The remaining notes are on the crystal's structure and ground state.", "The magnetic order is undecided, since the lowest states are too close to rank with confidence.", "An order of the f orbitals shifts atoms by up to 0.01 Å, which is averaged out in the structure that is given.", "The crystal comes out as a metal with its U, which suits insulators: a U favours moments, and an order of charges or orbitals that would open a gap can be missed."]}, "run_times": {"this_property": ["r²SCAN+U single point, 39 runs (24 atoms, 108 k-points, spin-polarised): 13 to 64 min each on 16 vCPUs, summing to 21 h.", "r²SCAN+U single point, 143 runs (spin-polarised): from 6.4 min (24 atoms, 144 k-points) to 2.6 h (48 atoms, 54 k-points) on 32 vCPUs, summing to 113 h.", "r²SCAN+U single point, with its SCF unconverged, 2 runs (48 atoms, 54 k-points, spin-polarised): 67 to 91 min each on 32 vCPUs (Intel Xeon).", "phonopy, phonon spectrum and thermal properties from given force constants (12 atoms): 2 s on 4 vCPUs (Intel Xeon).", "phonopy, phonon density of states from given force constants (12 atoms): 1 s on 4 vCPUs (Intel Xeon).", "phonopy, phonon dispersion from given force constants (12 atoms): 1 s on 4 vCPUs (Intel Xeon).", "Together these used 4043 vCPU-hours."]}}